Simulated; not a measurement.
{"material": "amorphous Hf₂Si₂O₅N₂", "defect": "Mo in place of Hf", "method": "These results are calculated by density functional theory, in the hybrid HSE06 unless a key names another functional. The film is modelled by 6 periodic cells, with no surface, which were chosen from 12 for a low energy, a wide gap and few dangling bonds. First the learned potential PET-MAD-S 1.6 quenched them from the melt at about 70 K/ps, with springs to keep hot anions from pairing. r²SCAN then aged each by keeping whichever of over 100 local disturbances lowered it, and r²SCAN+rVV10 relaxed it to zero stress. Plain r²SCAN then relaxed its atoms once more. Each site is a random Hf atom of a cell. The film only relaxes about the defect, and isn't melted or annealed with it, so an impurity that was there during growth may be bonded otherwise. Our plane-wave PAW DFT code relaxed each charge at fixed volume and spin, first in r²SCAN (500 eV) from distorted starts and from the neighbouring charges' structures, and then in HSE06 (450 eV) from the best of those, at Γ. Spin–orbit coupling and zero-point motion are left out. Charged cells have Kumagai and Oba's correction, and vertical levels that of Gake et al., both in our own code, with the film's dielectric constants from perturbation theory in r²SCAN, at Γ in one to three of its cells.", "known_error": "In our tests, mostly on vacancies, H and main-group guests in oxides and nitrides, a site's thermodynamic level in HSE06 moved by 0.05 eV in VASP at the same structures (root mean square), by 0.2 in a cell four times as large, and by 0.2 with 60% more starts, which moved a mean of six sites by 0.1. Most hardly moved, and a few by 1 eV or more. Those starts moved HSE06's vertical levels by 0.4 eV, and formation energies in both HSE06 and r²SCAN by 0.2, apart from two sites in Si₃N₄. Where we compared them, HSE06's gaps of such cells lay from about 1.5 eV under measured ones (SiO₂ and AlN) to about 1 over (Nb₂O₅), so whether a level near an edge is in a real film's gap isn't settled.", "check_against_measurements": "We found no measured level of an identified defect in an amorphous nitride. In HSE06, eleven vertical levels in amorphous oxides were 0.9 eV from measured absorption, photoemission and detrapping energies (root mean square), which misses our bar of 0.6, though an absorption also has the attraction that these leave out. The error in a change was 1.2 eV, against 2.1 for predicting none. HSE06's thermodynamic levels in two silicate glasses failed against redox potentials in melts: under 80% of pairs were in order, and changes were worse than predicting none. A melt compensates each charge and these cells don't, and the errors follow the defect's charge, by about 1 eV for each unit.", "definitions": "A level is the Fermi level at which two relaxed charges are equal in energy, whatever barrier lies between them. A vertical level keeps the atoms of its first charge, and has no attraction between electron and hole. Each method's edges are its own highest filled and lowest empty levels of the same cell with nothing added. They can be tail states, and they and the film's own traps can lie on the miscoordinated atoms that a fast quench leaves. U is the level at which a charge gains an electron less that at which it loses one. It is given only at sites where every carrier is on or beside the defect, and the spin on the Mo changes in both steps with no bond between anions made or broken, so its mean needn't be the difference of the mean levels. A carrier counts as spread if under about half of it lies in a sphere of 15 atoms' volume. So small a cell can't hold a shallow, hydrogen-like state. A state with no unpaired electron is spin-restricted. Each method has its own state of each charge, which is the lowest that it found, except that one with a spread carrier has to be 0.7 eV lower to count, and one with a carrier trapped elsewhere 0.5 eV. Charges that weren't tried can be lower, as the film itself can trap further carriers. A bond is any contact within 0.45 Å of the covalent radii's sum that no third atom bridges at over 80°. Formation energies have the Fermi level at the method's own valence edge, and exchange atoms with bcc Mo and hcp Hf. They leave out what the glass itself gained, where undoing the defect shows a gain. If the Mo held all the change, its formal valence would be the charge plus 4. An atom's spin or share is that in its Voronoi cell.", "charges_tried": ["+2", "+1", "0", "−1"], "site": "4 of 6", "place_angstrom": [10.52, 0.1, 3.29], "bonds_of_the_Hf_that_was_there_in_r2scan": "O at 1.90, O at 1.95, O at 2.10, O at 2.12, O at 2.17 Å", "the_host_cells_atoms_by_number_of_bonds_in_r2scan": {"Hf": {"5": 7, "6": 10, "7": 2, "9": 1}, "N": {"3": 12, "4": 8}, "O": {"2": 21, "3": 29}, "Si": {"4": 19, "5": 1}}, "structure_before_relaxing_made_from_the_r2scan_host": {"lattice_angstrom": [[10.876, -0.064, -0.208], [-0.064, 11.077, -0.252], [-0.207, -0.256, 11.695]], "positions_angstrom": {"Hf1": [4.78, 10.76, 4.33], "Hf2": [4.6, 4.97, 7.13], "Hf3": [8.33, 6.34, 6.22], "Hf4": [5.16, 3.08, 9.85], "Hf5": [0.09, 10.51, 6.63], "Hf6": [8.18, 7.62, 2.85], "Hf7": [7.34, 10.61, 2.22], "Hf8": [6.65, -0.38, 10.93], "Hf9": [1.3, 1.28, 0.93], "Hf10": [2.22, 3.99, 10.44], "Hf11": [4.92, 8.63, 1.07], "Hf12": [3.78, 6.69, 9.64], "Hf13": [10.32, 2.46, 8.62], "Hf14": [0.69, 7.73, 10.58], "Hf15": [7.01, 2.77, 0.82], "Hf16": [1.5, 6.82, 6.31], "Hf17": [8.03, 11.08, 7.68], "Hf18": [4.77, 5.28, 1.6], "Hf19": [4.99, 7.99, 6.64], "N20": [1.23, 8.74, 6.93], "N21": [5.94, 4.15, 11.49], "N22": [5.22, 6.91, -0.14], "N23": [10.38, 5.94, 6.03], "N24": [1.42, 2.44, 9.31], "N25": [2.34, 0.2, 10.92], "N26": [2.92, 3.88, 3.04], "N27": [2.6, 6.42, 4.58], "N28": [2.5, 8.68, 9.62], "N29": [9.64, 3.83, 10.02], "N30": [3.97, 4.68, 9.17], "N31": [8.99, 10.16, 6.06], "N32": [3.35, 6.75, 7.4], "N33": [7.63, 6.15, 10.36], "N34": [4.21, 8.77, 4.86], "N35": [0.73, 7.76, 0.91], "N36": [2.93, 9.2, 0.6], "N37": [7.1, 5.98, 1.68], "N38": [9.95, 5.52, 0.33], "N39": [0.99, 3.45, 0.55], "O40": [4.41, 1.54, 3.95], "O41": [8.0, 5.79, 4.16], "O42": [3.06, 1.56, 1.74], "O43": [8.05, 7.36, 7.91], "O44": [10.43, 0.84, 11.08], "O45": [8.97, 2.98, 0.71], "O46": [1.92, 6.05, 10.22], "O47": [5.91, 6.26, 6.28], "O48": [10.16, 6.56, 9.58], "O49": [6.83, 10.48, 4.31], "O50": [2.95, 5.06, 0.72], "O51": [0.26, 1.72, 2.59], "O52": [1.83, -0.13, 8.32], "O53": [3.73, 4.13, 5.65], "O54": [3.91, 1.2, 8.81], "O55": [4.19, 7.27, 2.45], "O56": [6.6, 0.81, 1.16], "O57": [8.64, 1.17, 3.49], "O58": [5.48, 5.11, 3.51], "O59": [5.2, 10.19, 2.43], "O60": [0.64, 0.15, 5.17], "O61": [4.99, 0.52, 6.43], "O62": [2.11, 8.69, 3.16], "O63": [3.95, 9.69, 7.68], "O64": [9.67, 3.47, 4.57], "O65": [7.55, 3.47, 2.97], "O66": [4.72, 9.78, 11.01], "O67": [9.97, 7.06, 2.67], "O68": [0.77, 10.41, 1.72], "O69": [10.16, 0.51, 8.09], "O70": [6.14, -0.03, 8.81], "O71": [5.58, 7.3, 8.75], "O72": [7.81, 8.03, 4.84], "O73": [7.32, 2.53, 5.41], "O74": [7.0, 8.71, 1.55], "O75": [5.14, 3.16, 1.84], "O76": [10.6, 3.35, 6.96], "O77": [6.58, 9.43, 6.66], "O78": [10.43, 9.32, 10.37], "O79": [1.26, 4.31, 5.27], "O80": [3.6, 2.69, 10.92], "O81": [8.03, 4.54, 6.93], "O82": [9.02, 9.62, 2.91], "O83": [6.49, 1.7, 10.66], "O84": [7.12, 8.82, 10.09], "O85": [5.87, 3.34, 7.69], "O86": [8.47, -0.17, 9.84], "O87": [0.91, 5.44, 2.44], "O88": [8.6, 10.68, 0.28], "O89": [8.11, 2.01, 7.83], "Si90": [10.18, 3.81, 0.02], "Si91": [-0.07, 6.49, 1.67], "Si92": [9.51, 10.56, 10.77], "Si93": [2.67, 4.69, 4.55], "Si94": [1.86, 4.35, 1.74], "Si95": [8.36, 2.63, 4.15], "Si96": [4.78, 0.11, 7.95], "Si97": [7.03, 5.05, 3.13], "Si98": [7.62, 9.53, 5.4], "Si99": [3.04, 9.82, 10.88], "Si100": [2.33, 9.36, 8.07], "Si101": [9.25, 5.5, 10.38], "Si102": [1.62, 9.0, 1.64], "Si103": [3.32, 7.76, 3.81], "Si104": [7.16, 7.45, 9.27], "Si105": [10.62, 4.28, 5.64], "Si106": [7.31, 3.11, 6.94], "Si107": [6.72, 6.01, -0.08], "Si108": [2.34, 1.04, 9.47], "Si109": [3.94, 2.45, 2.72], "Mo110": [10.52, 0.1, 3.29]}}, "gap_in_hse06_ev": 4.31, "gap_in_r2scan_ev": 3.32, "levels": [{"charges": "+2/+1", "above_valence_edge_in_hse06_ev": 1.21, "below_conduction_edge_in_hse06_ev": 3.1, "above_valence_edge_in_r2scan_ev": 0.74}, {"charges": "+1/0", "above_valence_edge_in_hse06_ev": 2.17, "below_conduction_edge_in_hse06_ev": 2.14, "above_valence_edge_in_r2scan_ev": 1.63}, {"charges": "0/−1", "above_valence_edge_in_hse06_ev": 3.48, "below_conduction_edge_in_hse06_ev": 0.83, "above_valence_edge_in_r2scan_ev": 2.76}], "vertical_levels": [{"from_charge": "+2", "to_charge": "+1", "above_valence_edge_in_hse06_ev": 2.38, "below_conduction_edge_in_hse06_ev": 1.93}, {"from_charge": "+1", "to_charge": "+2", "above_valence_edge_in_hse06_ev": -0.01, "below_conduction_edge_in_hse06_ev": 4.32, "notes_on_hse06": ["Here it lies within the valence band."]}, {"from_charge": "+1", "to_charge": "0", "above_valence_edge_in_hse06_ev": 3.36, "below_conduction_edge_in_hse06_ev": 0.95}, {"from_charge": "0", "to_charge": "+1", "above_valence_edge_in_hse06_ev": 1.05, "below_conduction_edge_in_hse06_ev": 3.26}, {"from_charge": "−1", "to_charge": "0", "above_valence_edge_in_hse06_ev": 2.08, "below_conduction_edge_in_hse06_ev": 2.23}], "u_by_charge_in_hse06_ev": {"+1": 0.96, "0": 1.32}, "states_in_hse06": [{"charge": "+2", "unpaired_electrons": 0, "lowest_of_the_charges_tried_at_fermi_levels": "below 1.21 eV", "formation_energy_in_r2scan_ev": 3.22, "correction_included_in_hse06_ev": 0.35, "bonds_of_the_added_Mo": "O at 1.71, O at 1.77, O at 1.80, O at 1.95, O at 2.10 Å", "other_minima": [{"uncorrected_energy_over_this_in_hse06_ev": 0.82, "unpaired_electrons": 2, "carriers": "some trapped elsewhere in the film"}], "unpaired_electrons_tried_in_either_method": [0, 2], "starts": {"HSE06": 2, "r²SCAN": 12}, "largest_force_ev_per_angstrom": 0.013, "relaxed_positions_of_atoms_that_moved_over_0.15_angstrom": {"Hf6": [8.05, 7.32, 2.85], "Hf9": [1.42, 1.31, 0.72], "N37": [7.04, 5.8, 1.7], "O41": [7.88, 5.66, 4.19], "O42": [2.95, 1.57, 1.87], "O44": [10.35, 0.8, 11.21], "O49": [6.96, 10.42, 4.25], "O51": [0.11, 1.7, 2.57], "O57": [8.79, 1.15, 3.54], "O60": [0.54, 0.24, 4.99], "O65": [7.49, 3.33, 3.03], "O68": [0.86, 10.52, 1.82], "O74": [7.09, 8.64, 1.67], "O82": [9.37, 9.92, 2.8], "Si97": [6.91, 4.88, 3.19], "Mo110": [10.62, 0.19, 3.2]}}, {"charge": "+1", "unpaired_electrons": 1, "carriers": "on or beside the defect", "lowest_of_the_charges_tried_at_fermi_levels": "above 1.21 eV and below 2.17 eV", "formation_energy_in_r2scan_ev": 3.96, "correction_included_in_hse06_ev": 0.04, "bonds_of_the_added_Mo": "O at 1.72, O at 1.85, O at 1.89, O at 2.06, O at 2.13 Å", "atoms_with_most_spin": [{"atom": "Mo110", "spin": 0.77}], "unpaired_electrons_tried_in_either_method": [1], "starts": {"HSE06": 1, "r²SCAN": 9}, "largest_force_ev_per_angstrom": 0.031, "relaxed_positions_of_atoms_that_moved_over_0.15_angstrom": {"Hf9": [1.37, 1.23, 0.76], "O51": [-0.03, 1.59, 2.43], "O60": [0.47, 0.13, 4.99], "O82": [9.19, 9.76, 2.82], "Mo110": [10.47, 0.12, 3.14]}}, {"charge": "0", "unpaired_electrons": 2, "carriers": "on or beside the defect", "lowest_of_the_charges_tried_at_fermi_levels": "above 2.17 eV and below 3.48 eV", "formation_energy_in_r2scan_ev": 5.58, "bonds_of_the_added_Mo": "O at 1.80, O at 1.90, O at 2.01, O at 2.10, O at 2.21 Å", "atoms_with_most_spin": [{"atom": "Mo110", "spin": 1.58}], "other_minima": [{"uncorrected_energy_over_this_in_hse06_ev": 0.57, "unpaired_electrons": 0}], "unpaired_electrons_tried_in_either_method": [0, 2], "starts": {"HSE06": 3, "r²SCAN": 12}, "largest_force_ev_per_angstrom": 0.01, "relaxed_positions_of_atoms_that_moved_over_0.15_angstrom": {"O51": [0.0, 1.57, 2.42], "O60": [0.52, 0.17, 5.05]}}, {"charge": "−1", "unpaired_electrons": 3, "carriers": "on or beside the defect", "lowest_of_the_charges_tried_at_fermi_levels": "above 3.48 eV", "formation_energy_in_r2scan_ev": 8.35, "correction_included_in_hse06_ev": 0.23, "bonds_of_the_added_Mo": "O at 1.88, O at 1.99, O at 2.14, O at 2.18, O at 2.27 Å", "atoms_with_most_spin": [{"atom": "Mo110", "spin": 2.34}, {"atom": "O60", "spin": 0.12, "from_the_added_atom_angstrom": 2.0, "bonds": "Hf at 1.87, Mo at 1.99 Å"}, {"atom": "O51", "spin": 0.12, "from_the_added_atom_angstrom": 1.9, "bonds": "Mo at 1.88, Hf at 1.99 Å"}], "other_minima": [{"uncorrected_energy_over_this_in_hse06_ev": 0.02, "unpaired_electrons": 1}], "unpaired_electrons_tried_in_either_method": [1, 3], "starts": {"HSE06": 3, "r²SCAN": 14}, "largest_force_ev_per_angstrom": 0.045, "relaxed_positions_of_atoms_that_moved_over_0.15_angstrom": {"N31": [8.94, 10.04, 6.16], "O60": [0.43, -0.01, 5.08], "O68": [0.9, 10.49, 1.66], "O82": [8.94, 9.53, 3.05], "Mo110": [10.45, 0.18, 3.1]}}]}